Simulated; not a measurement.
{"series": "CH2CNC*, on the clean faces of conductors", "what_changes": "the face", "about": "These values are gathered from the members' own records, and the series may have further members that aren't given here. A pair of members is compared in the methods that have both. The methods disagree on it if two put it in opposite orders, each by more than any stated margin, and it's otherwise too close to tell if one is within that margin. Signs are counted likewise. A percentage is null where the mean size is within the margin. Agreement between methods doesn't show that they're right.", "quantities": [{"quantity": "the energy of 3 CH4(g) + NH3(g) → CH2CNC* + 6.5 H2(g), in eV", "methods_and_checks": ["Plane-wave PAW DFT. rev-vdW-DF2 made the structures and vibrations, from starts that learned potentials proposed, and r²SCAN+rVV10, optB88-vdW and RPBE are single points on those structures. optB88-vdW is close kin to rev-vdW-DF2, so their agreement shows little, and RPBE has no dispersion, so it binds large fragments too weakly. A star marks what is adsorbed. Each fragment is alone in its cell on a clean face, where a film that grows is crowded and rough. Energies are electronic, with no zero-point energy unless they say so. Against 9 binding energies of H, O and small molecules on Ru, Rh and Ir, derived from measurements, the mean absolute error was 0.33 eV (29% of the mean size) in rev-vdW-DF2, 0.49 (43%) in r²SCAN+rVV10, 0.33 (29%) in optB88-vdW and 0.29 (25%) in RPBE. In rev-vdW-DF2, all of them were too strong. RPBE's error is mostly that of NH₃ and two alkanes, which it binds too weakly or not at all. In rev-vdW-DF2, 7 differences between them of over 0.2 eV (0.61 on average) were 25% off, and 100% had the right sign. So rev-vdW-DF2 missed our pass mark (0.2 eV and 25%, with differences under 50% off and 85% right in sign). Trends between faces are barely tested. No measured case had a halogen, a precursor or a large ligand, or was on Mo or a compound."], "members": [{"member": "Co(0001)", "rev-vdW-DF2": 4.73, "r²SCAN+rVV10": 5.65, "optB88-vdW": 4.77, "RPBE": 6.28}, {"member": "CoSi(100)", "rev-vdW-DF2": 4.24, "r²SCAN+rVV10": 4.72, "optB88-vdW": 4.19, "RPBE": 5.46}, {"member": "Ir(111)", "rev-vdW-DF2": 4.14, "r²SCAN+rVV10": 4.45, "optB88-vdW": 4.27, "RPBE": 5.58}, {"member": "Ni(111)", "rev-vdW-DF2": 4.74, "r²SCAN+rVV10": 5.31, "optB88-vdW": 4.75, "RPBE": 6.2}, {"member": "Rh(111)", "rev-vdW-DF2": 4.22, "r²SCAN+rVV10": 4.56, "optB88-vdW": 4.3, "RPBE": 5.67}, {"member": "Ru(0001)", "rev-vdW-DF2": 3.73, "r²SCAN+rVV10": 4.14, "optB88-vdW": 3.83, "RPBE": 5.18}, {"member": "Ru(10-15)", "rev-vdW-DF2": 3.25, "r²SCAN+rVV10": 3.63, "optB88-vdW": 3.31, "RPBE": 4.64}, {"member": "RuAl(100)", "rev-vdW-DF2": 5.3, "r²SCAN+rVV10": 6.09, "optB88-vdW": 5.07, "RPBE": 6.09}], "agreement": {"margin": 0.05, "all methods but RPBE": {"on_each_member's_sign": {"agree": 8, "disagree": 0}, "on_each_pair's_order": {"agree": 24, "disagree": 2, "too_close_to_tell": 2}}, "all methods": {"on_each_member's_sign": {"agree": 8, "disagree": 0}, "on_each_pair's_order": {"agree": 22, "disagree": 4, "too_close_to_tell": 2}}, "r²SCAN+rVV10 against rev-vdW-DF2": {"on_each_member's_sign": {"agree": 8, "disagree": 0}, "on_each_pair's_order": {"agree": 26, "disagree": 0, "too_close_to_tell": 2}, "mean_difference": 0.525, "mean_absolute_difference_as_percent_of_the_mean_size": 12.2, "mean_absolute_difference_in_changes_between_members_as_percent_of_their_mean_size": 33.8}, "optB88-vdW against rev-vdW-DF2": {"on_each_member's_sign": {"agree": 8, "disagree": 0}, "on_each_pair's_order": {"agree": 24, "disagree": 1, "too_close_to_tell": 3}, "mean_difference": 0.0175, "mean_absolute_difference_as_percent_of_the_mean_size": 2.0, "mean_absolute_difference_in_changes_between_members_as_percent_of_their_mean_size": 16.5}, "RPBE against rev-vdW-DF2": {"on_each_member's_sign": {"agree": 8, "disagree": 0}, "on_each_pair's_order": {"agree": 23, "disagree": 3, "too_close_to_tell": 2}, "mean_difference": 1.34, "mean_absolute_difference_as_percent_of_the_mean_size": 31.3, "mean_absolute_difference_in_changes_between_members_as_percent_of_their_mean_size": 31.7}}}]}